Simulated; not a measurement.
{"formula": "TlAcI", "space_group": "R-3m", "property": "Bader charges", "method": {"name": "r²SCAN+rVV10, with Bader's analysis of the density", "program": "our DFT code", "known_error": "In our tests on over 100 crystals, our DFT code's and VASP's mean charges of an element differed by 0.01 e in the median, and by about 0.3 e at most, in perchlorates, where our DFT code's match a calculation with all the electrons."}, "notes": ["A Bader charge is not an oxidation state: in a salt it's usually smaller, and in an alloy it also counts how the atoms share the space.", "Our own script averages the atoms' charges, and gives any maximum of the density on a bond between two like atoms of a non-metal or metalloid to those atoms.", "The values leave out spin–orbit coupling.", "The remaining notes are on the crystal's structure and ground state.", "Without spin–orbit coupling, the gap in r²SCAN+rVV10 of a halide of Tl or Pb is typically about 10% too narrow.", "With spin–orbit coupling a gap in r²SCAN+rVV10 is usually too narrow, so it needn't be nearer the real one than the gap without."], "structure": {"cell": {"a": 4.817, "c": 35.47}, "sites": [["Tl", "6c", 0, 0, 0.1515], ["Ac", "6c", 0, 0, 0.4357], ["I", "6c", 0, 0, 0.2877]], "relaxed_in": "r²SCAN+rVV10", "starting_structure": "a calculated one from the Alexandria database"}, "values": {"mean_charges_e": {"Tl": -1.01, "Ac": 1.77, "I": -0.75}, "mean_basin_volumes_Å3": {"Tl": 34.7, "Ac": 28.9, "I": 53.8}}, "ground_state": {"method": "r²SCAN+rVV10", "program": "our DFT code", "energy_above_hull_meV_per_atom": 0, "magnetic_order": "none"}, "run_times": {"this_property": ["Our DFT code, r²SCAN+rVV10 single point with Bader charges (6 atoms, 200 k-points): 39 s on 4 vCPUs (Intel Xeon)."]}}